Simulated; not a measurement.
{"material": "amorphous SiO₂/largely crystalline HfO₂ with an oxide layer of 50% Ce and 50% Gd, at 10.9×10¹⁴ cations/cm²", "family": "thinner and thicker dipole layers between amorphous silica and largely crystalline hafnia", "design": {"dopant": "Ce", "codopant": "Gd", "share": 50, "cations": 12}, "added_cations_1e14_per_cm2": {"Ce": 5.44, "Gd": 5.44}, "method": "Learned potentials made this structure. NEP89 quenched the two films, and PET-MAD relaxed them, and then, with every mass set to 25 u, melted the middle of the stack at 5000 K, held it at 3200 K for 4.5 ps, cooled it to 1400 K in 9 ps and then to 100 K, and relaxed it. r²SCAN in VASP at 420 eV (PAW, Γ point, dipole correction) then relaxed it for up to 12 steps, towards 0.12 eV/Å. Atoms tagged 0 stayed where the potentials put them, and those tagged 2 moved as one body. A threshold shift is the vacuum step of a blank, which is the same stack with a layer of HfO₂, less this stack's. The learned potential is poor for open 4f shells, so it melted Y in place of Gd, and only the DFT relaxation tells the two apart. There Gd is trivalent, with its 4f electrons held in the core, so their levels are left out of the gap. Our DFT code has no PAW file of Eu, Gd or Yb with 4f in the core, so VASP calculated these cells. The undoped ones are our DFT code's. The blank's layer has as many cations as this one. What HSE06 adds to the blank is taken from a blank with eight. No cell was tested for whether bonds still join the silica to the hafnia.", "check_against_measurements": "At this dose the method failed its check. With La, Al and Y, mean shifts from the blank were 0.37 V off, where predicting no shift gives 0.29, though the three came out in the measured order. From the stack with no layer, which wasn't the check's zero, they were 0.20 V off. The measured values were interpolated or scaled from other doses, and the other elements and quantities are unchecked at this one. No measured shift was compared for Ce. Measured with Gd alone, in other stacks: about −0.35 V from a cap of unknown dose, though +0.11 V without the gate's silicon overlayer (Caraveo-Frescas et al., Applied Physics Letters, 2012).", "limits": "There is no silicon channel, gate metal or fixed charge, and the layer was put at the interface by hand. The potentials have no explicit long-range electrostatics. PET-MAD's energies favour large dipoles more than r²SCAN's do, so it probably exaggerates differences between layers. The slab's free faces can set its gap. The melt's height is fixed by an assumed volume for each oxide, which the added thickness mostly repeats.", "note": "This is one small glass. Its step scatters from glass to glass by 0.6 to 1.2 V, depending on the layer, so only the mean of many is a prediction. A state's shares are of its weight inside VASP's PAW spheres, and another division would give other shares.", "zero_of_the_shifts": "The blank only adds HfO₂ to HfO₂, which should shift nothing, yet its vacuum step lies 0.41 ± 0.05 V from that of the stack with no layer, for an unknown cause. So the zero of these shifts is unsure by about that much, and those from the blank were mostly more negative than the measured ones.", "threshold_shift_of_all_cells_V": {"mean": -0.702, "standard_error": 0.07, "cells": 125, "mean_from_the_stack_with_no_layer": -0.285}, "r2SCAN": {"vacuum_step_hafnia_less_silica_eV": -1.147, "slab_gap_eV": 1.39, "highest_filled_state_shares": {"Si": 0.0, "O": 0.93, "Hf": 0.03, "Gd": 0.02, "Ce": 0.01}, "lowest_empty_state_shares": {"Si": 0.0, "O": 0.01, "Hf": 0.0, "Gd": 0.0, "Ce": 0.99}, "threshold_shift_V": -0.675, "largest_force_left_eV_per_angstrom": 0.215, "dopants": {"Ce": {"effective_coordination_number": 5.63, "oxygen_bond_angstrom": 2.261, "share_of_its_oxygens_on_Si": 0.43, "share_of_its_oxygens_on_Hf": 0.5}, "Gd": {"effective_coordination_number": 5.51, "oxygen_bond_angstrom": 2.322, "share_of_its_oxygens_on_Si": 0.36, "share_of_its_oxygens_on_Hf": 0.64}}, "Si_O_Si_bridges": 38, "oxygens_on_one_Si": 21, "O_O_bonds": 0}, "structure_from_the_learned_potentials": {"cell_angstrom": [10.5, 10.5, 31.0], "elements": "Si Si Si O O O O O Si O O O O O O O O O Si O Si O O O Si O O O O O Si O Si O O Si Si O Si Si Si O O O Si O O O Si O O Si O Si Si O O O O O O O O Si O O O Si Si O Si Si Hf O O Hf Hf O Hf O O O O O O Hf O Hf O Hf Hf O O Hf Hf O O O O Hf O O Hf O O O O Hf Hf Hf O Hf O O O O O Hf O O O O O Hf O Hf Hf O Hf O O O Hf O Hf O O O O O Hf O O O Gd Gd O O O O Ce O O Gd Gd O Ce O O O Ce O O O Ce Ce O O O Gd O Ce O Gd O O O", "tags": "101000110010010110110100101010110101100011110110011011010001100101011000122122212221121222221212122211121121112211112121112121221111222221211121111111111111111111111111111111111", "positions_angstrom": [[5.141, 6.757, 11.046], [5.356, 6.507, 5.959], [5.495, 1.689, 9.324], [4.18, 5.397, 5.798], [1.628, 4.806, 5.727], [1.114, 8.47, 7.893], [3.099, 10.082, 16.702], [5.289, 3.479, 13.055], [8.049, 5.33, 6.171], [6.78, 2.412, 8.624], [1.226, 9.896, 12.792], [6.089, 2.103, 6.107], [2.906, 4.525, 8.023], [2.296, 3.607, 12.404], [0.042, 10.028, 6.095], [1.364, 5.922, 19.936], [6.594, 6.448, 11.672], [6.75, 5.894, 5.366], [3.139, 5.545, 9.29], [4.324, 0.354, 12.62], [1.043, 8.726, 6.301], [5.448, 7.917, 9.904], [2.514, 9.02, 5.742], [9.442, 9.755, 8.427], [0.201, 1.832, 9.598], [4.476, 9.098, 7.645], [2.764, 7.977, 14.345], [7.927, 3.803, 6.68], [4.07, 7.399, 12.103], [8.487, 1.21, 6.876], [8.961, 3.864, 10.712], [0.099, 0.63, 10.69], [0.017, 8.71, 9.051], [7.618, 3.728, 11.58], [3.513, 2.834, 6.086], [10.452, 0.262, 12.279], [9.841, 7.328, 20.47], [0.571, 7.324, 5.641], [4.574, 1.642, 6.459], [4.758, 7.742, 8.479], [1.394, 3.979, 11.167], [9.274, 2.586, 9.762], [5.649, 0.282, 10.137], [6.737, 1.416, 12.249], [0.358, 5.767, 6.08], [1.413, 2.818, 9.998], [0.932, 8.736, 10.385], [5.62, 6.753, 7.542], [9.351, 6.058, 8.606], [1.904, 5.375, 10.369], [8.744, 5.082, 9.695], [4.083, 9.208, 6.065], [5.229, 2.74, 10.545], [5.791, 1.359, 16.05], [9.804, 0.37, 7.299], [9.555, 7.437, 9.406], [4.896, 7.964, 5.34], [0.142, 5.61, 7.7], [4.504, 1.344, 8.063], [7.212, 8.15, 18.2], [4.491, 5.474, 10.228], [0.369, 1.413, 8.003], [4.37, 0.25, 5.641], [6.212, 2.957, 11.884], [9.456, 5.36, 5.344], [2.971, 8.153, 18.436], [3.315, 7.041, 8.646], [0.1, 2.208, 14.6], [5.72, 0.219, 11.776], [8.207, 6.273, 7.492], [3.06, 4.377, 6.399], [7.349, 2.369, 7.088], [4.584, 4.899, 21.474], [9.885, 5.107, 25.604], [6.388, 7.914, 25.659], [8.108, 4.702, 21.499], [1.139, 9.065, 25.228], [9.887, 10.356, 25.605], [8.136, 3.814, 25.233], [0.627, 8.975, 16.794], [1.137, 7.595, 23.838], [1.135, 5.07, 23.646], [2.886, 5.107, 25.599], [10.313, 4.213, 11.553], [6.385, 9.008, 21.783], [2.887, 1.231, 24.129], [8.442, 8.951, 16.032], [8.139, 9.064, 25.232], [6.384, 2.664, 25.66], [6.386, 1.228, 24.135], [1.136, 3.815, 25.227], [8.134, 2.343, 23.846], [6.338, 1.044, 22.029], [2.888, 6.481, 24.129], [6.262, 2.29, 20.299], [4.645, 10.32, 23.647], [6.237, 3.666, 21.769], [2.888, 7.917, 25.655], [4.642, 5.071, 23.648], [4.637, 3.814, 25.23], [4.521, 6.32, 20.018], [9.822, 3.679, 21.694], [1.114, 4.683, 21.511], [8.137, 7.594, 23.843], [9.88, 0.299, 18.276], [4.614, 2.434, 15.729], [8.136, 5.067, 23.649], [2.842, 2.274, 20.01], [8.33, 3.813, 16.423], [2.726, 7.392, 20.299], [4.639, 7.595, 23.841], [9.885, 1.228, 24.132], [1.054, 3.421, 19.827], [3.022, 8.965, 21.557], [4.565, 1.085, 20.081], [4.686, 3.599, 19.558], [8.136, 10.318, 23.65], [8.017, 10.241, 21.555], [6.386, 5.105, 25.606], [0.741, 8.32, 20.801], [7.301, 1.983, 15.92], [2.932, 3.668, 21.571], [1.135, 10.32, 23.645], [4.708, 9.437, 17.766], [9.89, 7.916, 25.656], [9.339, 8.97, 17.795], [4.64, 9.065, 25.23], [1.135, 2.344, 23.838], [1.281, 10.177, 21.498], [2.883, 6.183, 22.036], [6.395, 6.158, 21.97], [8.75, 8.608, 20.606], [6.388, 6.478, 24.133], [4.637, 2.345, 23.84], [9.886, 6.479, 24.131], [6.387, 10.355, 25.608], [2.888, 10.357, 25.598], [10.022, 6.35, 21.896], [2.885, 2.667, 25.653], [7.867, 3.459, 19.861], [4.664, 10.16, 21.499], [2.859, 0.978, 22.004], [9.887, 2.666, 25.657], [10.109, 7.316, 18.783], [7.131, 6.924, 16.326], [9.684, 2.122, 19.72], [9.679, 3.266, 17.771], [9.024, 5.691, 16.622], [1.51, 0.697, 19.777], [6.791, 7.621, 14.219], [1.618, 7.896, 12.212], [6.41, 4.764, 16.76], [7.745, 0.859, 19.954], [3.536, 2.328, 13.612], [8.191, 0.134, 14.721], [9.583, 3.435, 14.881], [4.899, 8.701, 13.986], [4.974, 9.054, 19.711], [4.905, 8.0, 16.345], [2.368, 5.482, 17.044], [6.56, 7.49, 20.16], [10.083, 0.937, 15.52], [6.359, 9.309, 12.274], [10.375, 1.7, 13.052], [8.13, 7.748, 12.35], [2.342, 7.693, 16.435], [8.433, 6.158, 20.126], [10.13, 7.219, 12.628], [5.875, 0.067, 15.017], [0.355, 5.148, 18.062], [9.916, 0.635, 21.834], [1.344, 0.749, 17.11], [9.087, 9.94, 12.706], [4.201, 4.005, 17.336], [5.62, 0.708, 17.533], [2.747, 2.367, 17.964], [1.667, 2.271, 15.033]]}, "structure_after_r2SCAN": {"cell_angstrom": [10.5, 10.5, 31.0], "elements": "Si Si Si O O O O O Si O O O O O O O O O Si O Si O O O Si O O O O O Si O Si O O Si Si O Si Si Si O O O Si O O O Si O O Si O Si Si O O O O O O O O Si O O O Si Si O Si Si Hf O O Hf Hf O Hf O O O O O O Hf O Hf O Hf Hf O O Hf Hf O O O O Hf O O Hf O O O O Hf Hf Hf O Hf O O O O O Hf O O O O O Hf O Hf Hf O Hf O O O Hf O Hf O O O O O Hf O O O Gd Gd O O O O Ce O O Gd Gd O Ce O O O Ce O O O Ce Ce O O O Gd O Ce O Gd O O O", "tags": "101000110010010110110100101010110101100011110110011011010001100101011000122122212221121222221212122211121121112211112121112121221111222221211121111111111111111111111111111111111", "positions_angstrom": [[5.285, 6.653, 10.952], [5.356, 6.507, 5.959], [5.528, 1.647, 9.31], [4.18, 5.397, 5.798], [1.628, 4.806, 5.727], [1.114, 8.47, 7.893], [3.327, 9.997, 16.521], [5.378, 3.433, 13.053], [8.049, 5.33, 6.171], [6.78, 2.412, 8.624], [1.486, 9.899, 12.694], [6.089, 2.103, 6.107], [2.906, 4.525, 8.023], [2.38, 3.592, 12.346], [0.042, 10.028, 6.095], [1.369, 5.969, 19.674], [6.774, 6.34, 11.464], [6.75, 5.894, 5.366], [3.175, 5.538, 9.269], [4.48, 0.149, 12.502], [1.043, 8.726, 6.301], [5.476, 7.901, 9.888], [2.514, 9.02, 5.742], [9.442, 9.755, 8.427], [0.289, 1.842, 9.571], [4.476, 9.098, 7.645], [2.868, 7.963, 14.125], [7.927, 3.803, 6.68], [4.258, 7.251, 12.069], [8.487, 1.21, 6.876], [9.029, 3.831, 10.726], [0.357, 0.57, 10.552], [0.017, 8.71, 9.051], [7.689, 3.677, 11.594], [3.513, 2.834, 6.086], [10.679, 0.17, 12.123], [9.88, 7.332, 20.164], [0.571, 7.324, 5.641], [4.574, 1.642, 6.459], [4.758, 7.742, 8.479], [1.449, 4.003, 11.143], [9.337, 2.509, 9.849], [5.81, 0.226, 10.062], [6.838, 1.351, 12.248], [0.358, 5.767, 6.08], [1.458, 2.892, 9.933], [0.916, 8.675, 10.396], [5.62, 6.753, 7.542], [9.351, 6.058, 8.606], [1.97, 5.413, 10.389], [8.811, 5.028, 9.681], [4.083, 9.208, 6.065], [5.264, 2.636, 10.59], [5.894, 1.28, 15.892], [9.804, 0.37, 7.299], [9.536, 7.439, 9.412], [4.896, 7.964, 5.34], [0.142, 5.61, 7.7], [4.504, 1.344, 8.063], [6.982, 8.286, 17.835], [4.574, 5.411, 10.128], [0.369, 1.413, 8.003], [4.37, 0.25, 5.641], [6.296, 2.898, 11.89], [9.456, 5.36, 5.344], [3.186, 8.049, 18.21], [3.315, 7.041, 8.646], [0.201, 2.128, 14.42], [5.899, 0.115, 11.69], [8.207, 6.273, 7.492], [3.06, 4.377, 6.399], [7.349, 2.369, 7.088], [4.646, 4.882, 21.212], [9.938, 5.098, 25.308], [6.442, 7.905, 25.364], [8.149, 4.703, 21.22], [1.192, 9.056, 24.932], [9.94, 10.348, 25.309], [8.189, 3.806, 24.937], [0.776, 8.993, 16.616], [1.19, 7.586, 23.542], [1.188, 5.062, 23.35], [2.939, 5.099, 25.304], [10.375, 4.233, 11.556], [6.443, 9.005, 21.533], [2.94, 1.223, 23.834], [8.569, 8.887, 15.764], [8.192, 9.055, 24.937], [6.437, 2.656, 25.364], [6.439, 1.219, 23.839], [1.19, 3.806, 24.932], [8.188, 2.335, 23.55], [6.408, 1.035, 21.75], [2.941, 6.473, 23.834], [6.33, 2.282, 20.041], [4.698, 10.312, 23.351], [6.289, 3.659, 21.502], [2.941, 7.909, 25.359], [4.695, 5.063, 23.352], [4.69, 3.806, 24.934], [4.587, 6.336, 19.8], [9.88, 3.718, 21.407], [1.164, 4.704, 21.239], [8.191, 7.586, 23.548], [9.983, 0.286, 18.019], [4.677, 2.294, 15.551], [8.189, 5.059, 23.354], [2.91, 2.283, 19.794], [8.42, 3.724, 16.154], [2.764, 7.382, 20.065], [4.693, 7.587, 23.546], [9.938, 1.22, 23.837], [1.149, 3.453, 19.558], [3.074, 8.987, 21.243], [4.623, 1.129, 19.868], [4.74, 3.615, 19.325], [8.189, 10.31, 23.354], [8.071, 10.23, 21.283], [6.439, 5.096, 25.311], [0.778, 8.354, 20.473], [7.378, 1.926, 15.631], [2.982, 3.684, 21.32], [1.188, 10.312, 23.35], [5.054, 9.336, 17.513], [9.943, 7.908, 25.36], [9.471, 9.001, 17.498], [4.694, 9.056, 24.935], [1.188, 2.335, 23.543], [1.337, 10.178, 21.221], [2.921, 6.184, 21.749], [6.457, 6.134, 21.693], [8.775, 8.618, 20.279], [6.441, 6.47, 23.838], [4.691, 2.337, 23.545], [9.939, 6.471, 23.836], [6.44, 10.346, 25.313], [2.941, 10.349, 25.303], [10.065, 6.383, 21.606], [2.938, 2.659, 25.358], [7.912, 3.465, 19.6], [4.723, 10.177, 21.234], [2.898, 0.981, 21.721], [9.94, 2.658, 25.361], [10.108, 7.311, 18.46], [7.243, 6.82, 16.09], [9.765, 2.098, 19.472], [9.741, 3.204, 17.503], [9.12, 5.597, 16.326], [1.568, 0.722, 19.521], [6.973, 7.45, 13.97], [1.771, 7.832, 12.158], [6.522, 4.656, 16.5], [7.792, 0.852, 19.698], [3.605, 2.174, 13.465], [8.276, 0.08, 14.42], [9.678, 3.358, 14.635], [5.033, 8.568, 13.83], [5.066, 9.117, 19.471], [4.95, 7.842, 16.002], [2.453, 5.467, 16.768], [6.601, 7.499, 19.946], [10.17, 0.85, 15.306], [6.623, 9.255, 12.199], [10.525, 1.624, 12.862], [8.336, 7.624, 12.195], [2.514, 7.67, 16.268], [8.474, 6.157, 19.836], [10.304, 7.124, 12.668], [5.962, -0.107, 14.976], [0.436, 5.095, 17.79], [9.967, 0.604, 21.548], [1.528, 0.696, 16.918], [9.321, 9.82, 12.469], [4.282, 3.999, 17.082], [5.781, 0.707, 17.414], [2.825, 2.348, 17.748], [1.756, 2.211, 14.91]]}, "run_times": ["melt and quench of 2 cells with the learned potential PET-MAD, 64 runs (177 atoms): 2,506 to 5,642 s each on 4 vCPUs (AMD EPYC, Intel Xeon).", "r²SCAN relaxation in VASP, 128 runs (177 atoms): 2,319 to 20,330 s each on 16 vCPUs (AMD EPYC, Intel Xeon).", "HSE06 single point in VASP, 4 runs (177 atoms): 1,984 to 5,320 s each on 16 vCPUs (AMD EPYC)."]}